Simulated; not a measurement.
{"formula": "BaMgPd", "space_group": "Cmcm", "property": "optical response and colour of a metal", "method": {"name": "r²SCAN+rVV10", "program": "dft", "known_error": "In our tests on 21 metals, its reflectance near 633 nm missed the measured one by 4 percentage points in the median, but by 19 to 28 in copper, TiN and AuAl₂, and in an earlier test by 38 in VN."}, "notes": ["The spectrum is that of independent particles, without local fields or spin–orbit coupling. The free electrons' damping isn't calculated, but taken as 0.1 eV. The transitions between bands are smeared by 0.1 eV, and their lifetimes, which would smooth peaks and dips, are left out.", "A reflectance is a flat surface's at normal incidence, and the colour is that of its mirror reflection in daylight. They and ε are means over polarisations. The film is free-standing and has that mean ε, and the sunlight is AM1.5G. The sphere is far smaller than the wavelength, and a value for a range is a mean over photon energy. The dip is the lowest clear local minimum from 390 to 750 nm, and its place is only rough.", "Local fields would change ε most for light polarised perpendicular to its layers.", "The lowest plasmon is taken as the first energy at which ε₁ rises through zero with an ε₂ under 2, or under 5 if that zero is sharp. The strongest peak of energy loss can lie far higher."], "caution": "The crystal's structure or ground state is in some doubt; see the notes after the results.", "structure": {"cell": {"a": 4.244, "b": 20.037, "c": 4.336}, "sites": [["Ba", "4c", 0, 0.0984, 0.25], ["Mg", "4c", 0, 0.7498, 0.25], ["Pd", "4c", 0, 0.3325, 0.25]], "relaxed_in": "r²SCAN+rVV10", "starting_structure": "a calculated one from the Alexandria database"}, "values": {"unscreened_plasma_energy_of_free_electrons_eV": 3.33, "least_unscreened_plasma_energy_over_polarisations_eV": 2.67, "polarisation_of_plasmon_and_onset": "along a", "lowest_plasmon_eV": 7.41, "interband_onset_eV": null, "reflectance_percent": {"450 nm": 49, "550 nm": 47, "633 nm": 57, "650 nm": 58}, "permittivity_at_633_nm": {"ε1": -5.4, "ε2": 8.9}, "dip_in_reflectance": {"wavelength_nm": 560, "reflectance_percent": 47}, "interband_ε2": {"0.5 eV": 44, "0.75 eV": 40, "1 eV": 38, "1.25 eV": 24, "1.5 eV": 14, "2 eV": 8.4, "3 eV": 7.4, "5 eV": 3.0}, "plasmonic_quality_−ε1/ε2_at_633_nm": 0.61, "colour_CIELAB": {"L*": 76, "a*": 2, "b*": 1, "C*": 2}, "sunlight_absorbed_by_an_opaque_piece_percent": 40, "daylight_through_a_10_nm_film_percent": 40, "width_of_hyperbolic_range_eV": 0.0, "absorption_of_a_small_sphere_in_water_um2_per_um3": {"400 to 700 nm": 31, "700 to 1350 nm": 7.1}, "mean_interband_ε2_from_800_to_2500_nm": 32}, "ground_state": {"method": "r²SCAN+rVV10", "program": "dft", "energy_above_hull_meV_per_atom": 51, "magnetic_order": "none"}, "notes_on_the_results": {"notes": ["The free electrons' plasma energy is 3.33 eV (3.7 along a, 2.7 along b and 3.5 along c). The plasmon is given for light polarised along a, where the crystal conducts best. With the transitions between bands, the lowest plasmon lies at 7.41 eV, where that polarisation's ε₁ rises through zero and ε₂, with the free electrons' part, is 0.91. By axis, the lowest plasmons are: 7.41 eV along a, 6.86 eV (a zero at 0.41 eV is too damped) along b and 7.38 eV along c.", "For light polarised along a, the ε₂ of the transitions between bands is already over 1 at 0.3 eV, the lowest energy that is looked at, so no onset is given. A clear window, in which it stays under 1 just above the plasmon, is looked for only where the plasmon lies under 5 eV.", "At 633 nm, by axis, ε is −7.7 + 8.5i along a, 0.03 + 9.3i along b and −8.6 + 9.0i along c. Depending on the polarisation, it reflects 64% along a, 41% along b and 66% along c, a contrast of 25 points.", "Between 0.5 and 5 eV, a small sphere of it in water absorbs with its most prominent peak at 2.13 eV, where its cross-section for each volume is 27 μm² per μm³ and ε is −4.4 + 6.7i for the polarisation that absorbs most. By 5 eV that cross-section has risen further, to 123. The sphere's plasmon needs ε₁ near −3.5 and a small ε₂.", "From 6.86 eV to 7.40 eV, ε₁ is negative for one polarisation and positive for another, and that is the widest of several such stretches. But to count as hyperbolic it has to be larger in size than ε₂ in both, and no such range is 0.05 eV wide. Within that stretch it comes nearest at 7.23 eV, where ε is −0.18 + 0.95i along a, 0.24 + 1.3i along b and −0.12 + 1.0i along c.", "The remaining notes are on the crystal's structure and ground state.", "Another structure of this formula, one from OQMD in space group P4/nmm, lies 48 meV per atom below the crystal."]}, "run_times": {"this_property": ["r²SCAN+rVV10 single point with independent-particle optics (6 atoms, 360 k-points, 180-point k-mesh for the optics, 110 bands, k·p interpolation between the k-points): 65 s on 4 vCPUs (AMD EPYC)."]}}